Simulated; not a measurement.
{"material": "amorphous Al₆₁Li₂₀Sr₁₉ oxide", "nominal_atomic_percent": {"Al": 27.66, "Li": 9.07, "O": 54.65, "Sr": 8.62}, "how_its_cells_were_made": "The learned potential PET-MAD-S 1.6 cooled 6 melts of about 99 atoms (starting temperature 3300 to 4100 K) at 92 to 110 K/ps, with its pressure corrected to DFT's, to 45% of their starting temperature, and then to 300 K in a few ps. VASP, in r²SCAN+rVV10 without spin, then relaxed each glass's atoms and volume at 0 K. Springs kept the hot anions from pairing. So fast a quench leaves more disorder than a real glass has, and the composition may really crystallise or unmix.", "cell": "Number 1 of 6. One cell's values scatter about the glass's.", "atoms_in_the_cell": {"Al": 27, "Li": 9, "O": 54, "Sr": 9}, "structure": {"method": "A learned potential's quench, last relaxed in r²SCAN+rVV10 by our DFT code.", "cubic_cell_side_angstrom": 10.811, "positions_angstrom": {"Al": [[4.25, 5.41, 3.99], [4.79, 0.96, 8.93], [7.11, 2.9, 7.77], [3.36, 7.84, 2.39], [8.47, 10.2, 0.87], [0.27, 10.26, 6.16], [9.63, 6.97, 6.64], [8.89, 4.81, 1.23], [1.71, 0.7, 9.75], [0.86, 3.84, 0.08], [9.7, 10.71, 3.64], [0.91, 1.91, 4.77], [2.42, 3.31, 2.71], [5.89, 3.24, 4.95], [9.46, 2.07, 10.09], [5.5, 8.84, 7.87], [7.29, 5.91, 8.42], [1.03, 8.42, 8.76], [9.42, 7.63, 9.75], [2.12, 5.51, 9.2], [4.37, 9.41, 5.03], [8.15, 9.61, 5.84], [7.07, 9.09, 3.19], [0.82, 6.75, 0.84], [3.56, 9.67, 10.49], [3.98, 1.71, 4.67], [3.47, 2.15, 0.31]], "Li": [[7.12, 5.48, 2.82], [2.76, 10.63, 6.98], [4.34, 4.74, 6.96], [3.53, 5.2, 1.35], [9.58, 4.58, 9.07], [10.12, 2.82, 2.41], [1.21, 5.0, 4.75], [4.93, 3.93, 9.35], [5.96, 0.6, 6.27]], "O": [[7.23, 2.93, 6.01], [4.97, 2.12, 10.25], [9.83, 10.07, 2.0], [9.41, 10.58, 6.56], [10.06, 7.88, 8.1], [1.25, 9.29, 7.19], [4.92, 9.94, 9.27], [5.93, 4.74, 4.07], [6.22, 7.32, 8.36], [0.64, 4.51, 9.14], [0.69, 3.46, 5.46], [5.88, 8.94, 4.4], [1.93, 9.68, 9.75], [3.79, 3.25, 1.6], [4.3, 3.07, 5.78], [3.4, 4.56, 8.57], [8.46, 6.17, 9.72], [2.44, 1.83, 3.74], [2.69, 4.72, 3.64], [1.96, 2.51, 10.3], [0.26, 7.77, 10.35], [8.5, 9.0, 10.36], [6.8, 9.72, 6.98], [3.19, 8.88, 3.83], [4.17, 6.06, 5.59], [9.81, 3.57, 0.16], [8.39, 5.73, 7.01], [2.1, 7.06, 8.48], [6.15, 1.41, 7.96], [6.38, 4.41, 8.32], [6.94, 9.82, 1.63], [0.97, 3.34, 1.8], [3.98, 8.54, 0.88], [10.78, 1.0, 9.57], [1.28, 0.88, 6.1], [8.36, 1.04, 0.2], [4.15, 0.25, 5.54], [8.63, 2.62, 8.62], [0.01, 6.31, 5.52], [8.77, 4.06, 2.84], [4.26, 8.72, 6.66], [7.14, 4.97, 0.98], [0.13, 9.71, 4.45], [10.12, 6.07, 1.38], [4.38, 6.44, 2.54], [3.03, 0.42, 0.48], [10.36, 1.5, 3.75], [8.66, 7.99, 5.6], [5.5, 1.97, 3.78], [1.94, 5.47, 0.24], [7.58, 7.42, 2.92], [3.07, 0.96, 8.51], [1.59, 7.67, 2.11], [8.11, 10.23, 4.17]], "Sr": [[2.28, 7.36, 6.09], [6.45, 6.85, 5.5], [1.58, 10.25, 2.41], [6.46, 7.4, 0.61], [1.86, 2.93, 7.58], [6.48, 2.64, 1.59], [9.23, 4.02, 5.2], [8.29, 10.77, 8.62], [9.99, 7.51, 3.44]]}}, "density": {"method": "The volume that VASP's r²SCAN+rVV10 gave after the learned potential's quench.", "known_error": "It was 4% from the measured density (root mean square) in 45 oxide glasses and dense films.", "g_per_cm3": 3.21}, "thermal_conductivity": {"method": "Calculated by the harmonic theory of Allen and Feldman, in r²SCAN+rVV10 without spin, by our plane-wave PAW DFT code. That relaxed the cell's atoms again at its volume, to 0.003 eV/Å, and found its force constants by perturbation theory, at 500 eV and Γ. They were interpolated to 4×4×4 wavevectors, with the long-ranged forces of the Born charges. A mode's diffusivity sums its couplings to the others by the heat flux, and we gave that sum's delta function a Gaussian's standard deviation of 1.3 meV, which is four spacings of the lower half of the modes. The modes have Bose–Einstein statistics, and the structure is frozen at every temperature. Anharmonicity, the long free paths of sound waves, any electrons' heat and a film's interfaces are left out.", "known_error": "It usually reads low, and it failed its check on films. For about 55 bulk oxide glasses at room temperature, it gave a median 0.8 of the measured value, and 0.65 to 1.1 for eight in ten. About a quarter of those were measured as diffusivities, which we multiplied by our own heat capacities. For 19 oxide and nitride films the median was 0.8 too, but that range was 0.5 to 1.6, and it predicted the changes between one laboratory's films no better than assuming none. In–Zn and In–Ga–Zn oxides read 0.45 to 0.75, and no oxide of Hf or Zr could be checked. Other temperatures are nearly unchecked, and the cold values can be much lower still, as Si₃N₄'s was at 100 K.", "at_300_k_w_per_m_k": 0.955, "along_x_y_and_z_at_300_k_w_per_m_k": [0.908, 1.0, 0.951], "by_temperature_w_per_m_k": {"100 K": 0.424, "150 K": 0.625, "200 K": 0.772, "250 K": 0.878, "300 K": 0.955, "400 K": 1.05, "500 K": 1.11, "600 K": 1.14}}, "dielectric_response": {"method": "Perturbation theory in r²SCAN+rVV10 by our DFT code, on a shifted 2×2×2 mesh, with the ions' part from the harmonic modes at Γ. One soft mode can dominate that part in a cell.", "known_error": "These weren't themselves checked against measurements. In 356 oxide cells both constants were a median 2% above those of a method in VASP, whose static constant erred by about 25% against measured oxides. That one was 1.6 to 1.8 times too high for five of nine films with much La or Zr, and only 0.4 to 0.6 of the four highest measured constants, those of Nb₂O₅, SrTa₂O₆, LaLuO₃ and a bismuth borate.", "electronic_dielectric_constant": 2.74, "static_dielectric_constant": 9.14, "mean_born_charges_e": {"Al": 2.51, "Li": 1.02, "O": -1.83, "Sr": 2.4}}, "run_times": ["r²SCAN+rVV10 relaxation, perturbation theory with a field and Allen–Feldman sums in our DFT code (99 atoms): 398 s on 16 vCPUs (AMD EPYC)."]}